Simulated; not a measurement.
{"formula": "K2PoTeO6", "space_group": "Fm-3m", "property": "effective masses", "method": {"name": "r²SCAN without spin–orbit coupling or phonons, as the bare bands' conductivity masses, averaged over each edge's carriers at 300 K", "program": "The DFT code and BoltzTraP2 26.3.1", "known_error": "Without spin–orbit coupling, masses in compounds of Tl, Pb, Bi, Po or At can be far off, and in our tests on two lead chalcogenides were about four times the measured ones or more."}, "notes": ["The distance to the next band is the least at one k-point, among the states within 0.1 eV of the edge.", "Spin–orbit coupling on its heavy atoms can change the masses markedly.", "The remaining notes are on the crystal's structure and ground state.", "Nearly all the compounds of Po from which the hull is built are copies of like elements' compounds, so a missing competing phase is likelier than usual.", "Without spin–orbit coupling, the gap in r²SCAN of a compound of Pb, Bi or Po can be far wider than the real one, as it is in PbTe and Bi₂Te₃.", "With spin–orbit coupling a gap in r²SCAN is usually too narrow, so it needn't be nearer the real one than the gap without."], "structure": {"cell": {"a": 8.269}, "sites": [["K", "8c", 0.25, 0.25, 0.25], ["Po", "4a", 0, 0, 0], ["Te", "4b", 0.5, 0.5, 0.5], ["O", "24e", 0.2661, 0, 0]], "relaxed_in": "r²SCAN", "starting_structure": "a guess, made by putting other elements into another crystal's structure, with its cell estimated from like compounds, by learned potentials and a fit to DFT's volumes"}, "values": {"electron_mass_mₑ": 0.27, "electron_density_of_states_mass_mₑ": 0.66, "effective_density_of_conduction_states_at_300_K_per_cm3": 1.4e+19, "conduction_bottom_at": "L", "distance_to_the_next_conduction_band_eV": 4.27, "hole_mass_mₑ": 0.67, "hole_density_of_states_mass_mₑ": 2.8, "effective_density_of_valence_states_at_300_K_per_cm3": 1.2e+20, "valence_top_at": "X", "distance_to_the_next_valence_band_eV": 0.26}, "ground_state": {"method": "r²SCAN", "program": "dft", "energy_above_hull_meV_per_atom": 0, "magnetic_order": "none"}, "run_times": {"this_property": ["r²SCAN single point with band energies, 2 runs (10 atoms, 4×4×4 k-mesh): 8 s (bands at 119 k-points) and 9 s (bands at 20 k-points) on 4 vCPUs.", "r²SCAN single point with band energies, 4 runs (10 atoms, 4×4×4 k-mesh): from 4 s (bands at 173 k-points) to 7 s (bands at 320 k-points) on 16 vCPUs, summing to 23 s.", "BoltzTraP2, band interpolation and Boltzmann transport (10 atoms, 4 bands, 518 irreducible k-points): 16 s on 4 vCPUs (AMD EPYC).", "Together these used 8.3 vCPU-minutes."]}}